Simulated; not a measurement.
{"formula": "Sr2NbVO6", "space_group": "C2/m", "property": "relaxed structure and formation energy", "method": {"name": "r²SCAN+U (U = 1 eV on V)", "program": "dft", "known_error": "On oxides and halides with a U in our tests, it missed measured formation enthalpies by 0.03 eV per atom and volumes by 1% on average. Its competing phases and elements may have used one too. Put on one zero, their energies agreed within 0.13 meV per atom in nine of ten, but about one magnetic run in fifty ended in another state."}, "notes": ["A learned potential took the relaxation's first steps, and DFT finished it. No distortion of lower symmetry was looked for, except any that an order of spins or orbitals brings, so the crystal may be unstable against one.", "The hull is built from a list of measured and predicted phases of these elements, in the same method. Most of those were relaxed by a learned potential and then loosely by DFT, which in a few left the potential's cell as it was.", "The energies of the metals with a U, and of O₂, F₂ and Cl₂, each have a shift that is fitted to measured formation enthalpies.", "A label such as Nb1 counts that element's sites, in the structure's order.", "The crystal's structure is within 0.1 Å of space group I4/m.", "The formation energy is relative to fcc Sr (ferromagnetic in r²SCAN, unlike the real metal; the moments lower that metal by about 8 meV per Sr atom), bcc Nb, V's fitted energy and O₂'s fitted energy.", "In our tests on oxides, the gap in r²SCAN with a U missed measured ones by 0.5 eV on average, and was about as often too wide as too narrow.", "r²SCAN+U can choose the wrong magnetic order, or give one to a crystal that really has none."], "caution": "Some of these results are doubtful; see the notes after them.", "structure": {"cell": {"a": 7.921, "b": 7.999, "c": 7.852, "beta": 90.01}, "sites": [["Sr", "8j", 0.2497, 0.2498, 0.2498], ["Nb", "2a", 0, 0, 0], ["Nb", "2d", 0, 0.5, 0.5], ["V", "2b", 0, 0.5, 0], ["V", "2c", 0, 0, 0.5], ["O", "4g", 0, 0.2454, 0], ["O", "4h", 0, 0.249, 0.5], ["O", "4i", 0.0314, 0, 0.7489], ["O", "4i", 0.2508, 0, 0.0313], ["O", "4i", 0.2546, 0, 0.4675], ["O", "4i", 0.4681, 0, 0.7508]], "relaxed_in": "r²SCAN+U (U = 1 eV on V)", "before_relaxation": {"source": "a calculated one from the Alexandria database", "space_group": "P2_1/c", "cell": {"a": 5.713, "b": 5.695, "c": 9.814, "beta": 125.6}, "sites": [["Sr", "4e", 0.2467, 0.0144, 0.7504], ["Nb", "2a", 0, 0, 0], ["V", "2d", 0.5, 0, 0.5], ["O", "4e", 0.1982, 0.2361, 0.4721], ["O", "4e", 0.2415, 0.7321, 0.4732], ["O", "4e", 0.3027, 0.0055, 0.2503]]}}, "values": {"formation_energy_eV_per_atom": -3.177, "energy_above_hull_meV_per_atom": 0, "band_gap_eV": 0.87, "density_g_per_cm3": 5.54, "volume_Å3_per_atom": 12.44, "magnetic_order": "antiferromagnetic", "kind_of_order_is_decided_in_this_method": true, "net_moment_μB_per_formula_unit": 0.0, "dimensions_of_bonding": 3, "is_polar": false, "nearest_neighbours_Å": {"Nb–O": 1.96, "V–O": 1.97, "Sr–O": 2.63}, "neighbours": {"Sr": "12 O at 2.63 to 3.00 Å [SrO₁₂ cuboctahedron]", "Nb1 and Nb2": "6 O at 1.96 to 2.01 Å [NbO₆ octahedron]", "V1 and V2": "6 O at 1.97 to 2.04 Å [VO₆ octahedron]", "O1 and O2": "1 Nb at 1.96 to 2.01 Å, 1 V at 1.99 to 2.04 Å (Nb–O–V 180°) and 4 Sr at 2.79 Å", "O3, O4, O5 and O6": "1 V at 1.97 to 2.03 Å, 1 Nb at 1.96 to 2.00 Å (V–O–Nb 165 to 166°) and 4 Sr (2 at 2.63 to 2.65 and 2 at 2.98 to 3.00 Å)"}, "shortest_distances_of_other_pairs_Å": {"Sr–Nb": 3.43, "Sr–V": 3.43, "Sr–Sr": 3.92, "Nb–V": 3.93}, "lowest_mixture_of_other_formulas": [{"formula": "Sr5Nb4O15", "space_group": "P-3c1", "share_of_atoms": 0.533, "formation_energy_eV_per_atom": -3.308, "structure_is_from": "the Materials Project"}, {"formula": "SrV2O4", "space_group": "Pmmn", "share_of_atoms": 0.311, "formation_energy_eV_per_atom": -2.745, "structure_is_by_analogy": true}, {"formula": "Sr4NbVO8", "space_group": "Cmmm", "share_of_atoms": 0.156, "formation_energy_eV_per_atom": -3.152, "structure_is_by_analogy": true}], "energy_above_that_mixture_meV_per_atom": -68}, "notes_on_the_results": {"notes": ["The crystal's relaxation began in space group P2_1/c with 20 atoms in the primitive cell, and didn't keep that symmetry.", "Through its 12 O, Sr shares faces with 6 Sr, 4 Nb and 4 V, and corners with 12 Sr. Through its 6 O, each Nb shares faces with 8 Sr, and corners with 6 V. Through its 6 O, each V shares faces with 8 Sr, and corners with 6 Nb.", "Another structure of this formula, one from Alexandria in space group P2_1/c, is level with the crystal, and has nearly the same volume.", "Occupations of the d shells' natural orbitals, out of 1 for each spin, with U = 1 eV on V: V1, majority 0.96, 0.95, 0.28, 0.22, 0.18 and minority 0.23, 0.21, 0.12, 0.09 × 2; V2, majority 0.96, 0.94, 0.28, 0.22, 0.15 and minority 0.23, 0.21, 0.13, 0.09 × 2.", "The electrons with a U may settle in several states, and this is the lowest that a search found in this cell.", "Whether the band gap is direct is left open, since the calculated cell, of 40 atoms, is nearly 2 copies of a smaller one, whose bands it folds together."]}, "run_times": {"relaxation_and_ground_state": ["The learned potential PET-OMat, first guess at the structure, which DFT may not use (20 atoms): 8 s on 4 vCPUs (Intel Xeon).", "r²SCAN+U single point, 5 runs (20 atoms): from 11 s (36 k-points, light settings) to 26 s (32 k-points, spin-polarised, light settings) on 4 vCPUs (AMD EPYC), summing to 1.8 min.", "r²SCAN+U single point, 11 runs (spin-polarised): from 12 s (20 atoms, 36 k-points, light settings) to 37 s (40 atoms, 16 k-points, light settings) on 16 vCPUs (AMD EPYC), summing to 3.8 min.", "r²SCAN+U search for the lowest filling of the orbitals, 2 runs (20 atoms, 12 k-points, spin-polarised, light settings): 76 s to 2.6 min each on 4 vCPUs (AMD EPYC).", "r²SCAN+U search for the lowest filling of the orbitals (40 atoms, 8 k-points, spin-polarised, light settings): 21 s on 16 vCPUs (AMD EPYC).", "r²SCAN+U relaxation, 8 runs: from 18 s (20 atoms, 36 k-points, 7 steps) to 8.1 min (40 atoms, 36 k-points, spin-polarised, 23 steps) on 16 vCPUs (AMD EPYC), summing to 13 min.", "r²SCAN+U single point with band energies, 2 runs (40 atoms, 96 k-points, spin-polarised): 79 s (bands at 36 k-points) and 2.5 min (bands at 174 k-points) on 16 vCPUs (AMD EPYC).", "Together these used 5.9 vCPU-hours."]}}